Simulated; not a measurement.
{"property": "migration barrier of a dopant or an impurity", "host": "WSe2", "host_structure": "bulk 2H", "guest": "Co", "defect": "interstitial Co", "charge": 1, "unpaired_electrons": 2, "choice_of_charge": "A rough first look in r²SCAN tried the charges +3, +2, +1 and 0, and set aside +3, for which it had no lowest form that held its carriers. This one was taken as the lowest of the rest over part of the gap. It needn't be the stable one at a given Fermi level.", "definition": "The highest point of the lowest path that was found on which the guest can travel without end in at least one direction, counted from the defect's lowest form (a form is a relaxed local minimum), at a fixed charge and spin. As for diffusion in equilibrium, the path needn't pass through that form, though a guest that starts there has to get out of it first. The guest may take a host atom's site while that atom stays beside it (within 3.3 Å for the lowest form, unless the path has a lower one, and about 4.7 Å on the way, or 0.3 Å more in the larger cell). It leaves out the energy to form the defect, and any trapping at others.", "method": "Plane-wave PAW DFT in our DFT code, on the host's measured lattice (Schutte et al., 1987, doi:10.1016/0022-4596(87)90057-0), with the supercell fixed and all atoms free, but for one far atom in each layer, whose two coordinates along the layer were fixed to keep the layers in register. Forms were relaxed from many starts and joined by climbing-image elastic bands, in r²SCAN at 420 eV, in 72 sites with one mean-value k-point. The search then went on from its low forms and hops in 192 sites with one mean-value k-point. In all it took 76 relaxations and 39 bands in r²SCAN. r²SCAN's barrier is from single points on the deciding structures, at 520 eV with 2×2×2 k-points. HSE06's adds to each of those the change from r²SCAN to HSE06 in the 72-site cell, where both relaxed the forms and the bands. HSE06 had no search of its own. The number of unpaired electrons was held, and a path on which it changes could be lower. A charged cell has a uniform background, and no correction, which would nearly cancel in a barrier. There is no zero-point, thermal, spin–orbit or added dispersion term.", "known_errors": "Against measured barriers of interstitials, r²SCAN missed 13 in covalent semiconductors, mostly silicon, by 0.11 eV on average (at worst 0.75 too low); 5 of H, Li and He in TiO₂, SnO₂ and In₂O₃ by 0.42 eV on average (at worst 1.15 too low); and 10 loosely measured ones, most in nitrides, by 0.43 eV on average (at worst 1.15 too low). HSE06 did about as well. None was of a halogen or in HfO₂, ZrO₂ or Al₂O₃, and a measured barrier can include trapping or be along a harder direction. The search can miss a lower form or path. A second one, with other random starts and twice the effort, moved 3 of 97 barriers by over 0.1 eV. VASP, on the same structures, came within 0.02 eV of 18 r²SCAN barriers of closed-shell defects in hosts with a gap, on average, and 0.11 at worst.", "migration_barrier_eV": {"r2SCAN": 0.59, "HSE06": 0.6}, "r2SCAN_barrier_is_for_travel": "within the (0 0 1) plane", "directions": {"about": "These are r²SCAN's as relaxed, and those by extent count from form A. Directions and planes are in the conventional cell, and stand for their equivalents, which together may span more dimensions than one path does. All but the lowest had a lighter search, and so are upper bounds.", "r2SCAN_barriers_by_extent_of_travel_eV": {"within the (0 0 1) plane": 0.59, "in all three dimensions": 2.32}}, "path": {"about": "Structures and energies here are r²SCAN's as relaxed, before the final single points, and energies count from form A. A letter stands for all of a form's copies by symmetry, and a hop may be taken either way. Up to five of the lowest forms are listed, with those on the path. Other atoms than those named may lie well off their sites.", "forms": {"A": {"r2SCAN_energy_eV": 0.0, "is": "Co between the sites. Nearest to the guest are 6 Se at 2.48 to 2.49 Å."}, "B": {"r2SCAN_energy_eV": 0.05, "is": "Co between the sites. Nearest to the guest are 4 Se at 2.24 to 2.32 Å and 1 W at 2.78 Å."}, "C": {"r2SCAN_energy_eV": 1.58, "is": "Co between the sites. Nearest to the guest are 3 Se at 2.18 to 2.19 Å and 3 W at 2.56 to 2.59 Å."}, "D": {"r2SCAN_energy_eV": 2.19, "is": "Co between the sites. Nearest to the guest are 3 W at 2.26 to 2.28 Å, 3 Se at 2.35 Å and 2 Se at 2.69 to 2.70 Å."}, "E": {"r2SCAN_energy_eV": 3.75, "is": "Co 0.9 Å from a site of Se, with a displaced Se atom 2.0 Å from it. Nearest to the guest are 1 Se at 2.01 Å, 3 W at 2.32 Å and 1 Se at 2.43 Å."}}, "hops": [{"hop": 1, "between": ["B", "A"], "largest_moves": "Co by 1.9 Å", "r2SCAN_energies_along_it_eV": [0.05, 0.2, 0.59, 0.21, 0.0], "is_the_highest": true, "its_moments_or_occupations_change_on_the_way": true}], "a_sequence_of_hops_that_repeats": [1, 1], "at_the_highest_saddle": "Nearest to the guest are 3 Se at 2.25 to 2.26 Å."}, "r2SCAN_as_relaxed_by_sites_in_the_supercell_eV": {"72": 0.59, "192": 0.59, "72, for the larger cell's form and saddle": 0.59}, "structures": {"about": "The cells are the host's measured ones. The atoms are those within 4.5 Å of the guest, in Å from it, as r²SCAN relaxed them. The saddle needn't lie beside the lowest form.", "space_group": "P6_3/mmc (194)", "conventional_cell_ang": [[3.282, 0.0, 0.0], [-1.641, 2.842, 0.0], [0.0, 0.0, 12.96]], "supercell_ang": [[13.128, 0.0, 0.0], [-6.564, 11.369, 0.0], [0.0, 0.0, 25.92]], "lowest_form": ["Co 0.00 0.00 0.00", "Se -1.62 -0.93 1.63", "Se 0.01 -1.87 -1.64", "Se -1.62 0.94 -1.64", "Se 1.63 -0.93 1.63", "Se 0.01 1.88 1.63", "Se 1.63 0.94 -1.63", "W 0.01 -1.90 3.30", "W -1.65 0.96 3.30", "W -1.65 -0.95 -3.31", "W 0.01 1.91 -3.30", "W 1.66 -0.95 -3.30", "W 1.66 0.96 3.30", "Se -3.27 -1.89 -1.60", "Se 0.01 -3.77 1.60", "Se -3.27 1.89 1.60", "Se 0.01 3.78 -1.60", "Se 3.28 -1.89 -1.60", "Se 3.28 1.90 1.60"], "highest_saddle": ["Co 0.00 0.00 0.00", "Se 0.00 -1.00 -2.02", "Se -1.79 0.03 1.39", "Se 1.79 0.03 1.39", "Se -1.63 1.85 -1.89", "Se 1.63 1.84 -1.89", "Se 0.00 2.82 1.34", "W 0.00 -0.93 2.98", "Se 0.00 -2.84 1.31", "Se -3.27 -0.98 -1.90", "Se 3.28 -0.98 -1.90", "W -1.66 1.91 3.02", "W 1.66 1.91 3.02", "W -1.67 -0.02 -3.60", "W 1.67 -0.02 -3.60"]}, "warnings_in_any_run_including_those_set_aside": {"cutoff_below_recommended": "The cutoff of 420 eV is below the recommended 500 eV.", "changed_orbitals": "An atom's p, d or f electrons moved to other orbitals or atoms between two SCF runs.", "neb_electronic_states": "The barrier may be based on energies from two different electronic states.", "neb_end_point": "The last end point has a residual force of 0.198 eV/Å, so the barrier from this end point is underestimated."}, "run_times": ["a first look at one charge, with several r²SCAN relaxations side by side, in our DFT code (73 atoms): 1,413 s on 16 vCPUs (AMD EPYC).", "a stretch of the search, which is many r²SCAN relaxations and elastic bands, in our DFT code, 4 runs (73 atoms): 1,067 to 7,071 s each on 16 vCPUs (AMD EPYC).", "r²SCAN single point, in our DFT code, 4 runs (73 atoms): 22 to 67 s each on 16 vCPUs (AMD EPYC).", "a stretch of the search, which is many r²SCAN relaxations and elastic bands, in our DFT code, 2 runs (193 atoms): 6,684 to 8,091 s each on 32 vCPUs (Intel Xeon).", "r²SCAN single point, at the higher cutoff and on the finer mesh, in our DFT code, 3 runs (193 atoms): 648 to 1,239 s each on 32 vCPUs (AMD EPYC).", "relaxations in r²SCAN and then in HSE06, in our DFT code, 2 runs (73 atoms): 446 to 645 s each on 16 vCPUs (AMD EPYC).", "elastic bands in r²SCAN and then in HSE06, with their ends' relaxations, in our DFT code (73 atoms): 2,422 s on 16 vCPUs (AMD EPYC).", "elastic bands in r²SCAN and then in HSE06, with their ends' relaxations, in our DFT code (73 atoms): 1,525 s on 32 vCPUs (AMD EPYC).", "HSE06 single point, in our DFT code (73 atoms): 511 s on 16 vCPUs (AMD EPYC)."]}